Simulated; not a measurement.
{"formula": "NaCrVCl6", "space_group": "P-31c", "property": "magnetic ordering temperature, exchange couplings and magnons", "method": {"name": "r²SCAN+U (U = 1 eV on Cr and 1 eV on V) fit to collinear orders' energies, with a classical Monte Carlo", "program": "The DFT code and UppASD 6.0.2", "known_error": "On oxides and fluorides with a U it was mostly too low, and came within a quarter of the measured ordering temperature for 7 of 9 in our first test but only 1 of 11 in a second, where it gave 0.1 to 2 times the measured one, and it was far too high for a ferromagnetic iodide."}, "notes": ["These values belong to the calculated collinear order, which may well not be the real one, and another order would have others.", "The couplings are from the energies of collinear orders, with the relaxed crystal held. 12 runs were made, in cells of up to 36 atoms. The k-meshes have 12 to 32 points.", "The Curie–Weiss temperature is much rougher than an ordering temperature, and can have the wrong sign where couplings compete.", "A coupling's neighbours are the number of such pairs that an atom of its first site has, on average.", "With the same couplings, quantum spins S would have mean-field and Curie–Weiss temperatures (S + 1)/S times as large as these classical ones.", "With a U the couplings and magnons may still be too strong. Classical spins order too low, which can hide that in the temperature.", "The remaining notes are on the crystal's structure and ground state.", "In our tests on five chlorides and bromides, the gap in r²SCAN with a U was up to 1.5 eV too narrow.", "r²SCAN+U can choose the wrong magnetic order, or give one to a crystal that really has none."], "caution": "The crystal's structure or ground state is in some doubt; see the notes after the results.", "values": {"curie_temperature_K": 44, "mean_field_temperature_K": 97, "curie_weiss_temperature_K": 97, "model_keeps_the_order": true, "magnon_bandwidth_meV": 33, "spin_wave_stiffness_meV_Å2": 21, "exchange_stiffness_pJ_per_m": 0.24, "mean_spins_with_what_they_induce_μB": {"Cr": 3.0, "V": 3.0}, "chief_couplings": [{"pair": "Cr–V", "distance_Å": 3.62, "neighbours": 3, "J_meV": 8.2}, {"pair": "Cr–V", "distance_Å": 7.24, "neighbours": 3, "J_meV": -0.09}, {"pair": "V–V", "distance_Å": 6.27, "neighbours": 6, "J_meV": 0.17}, {"pair": "Cr–Cr", "distance_Å": 7.08, "neighbours": 6, "J_meV": 0.08}]}, "structure": {"cell": {"a": 6.269, "c": 12.178}, "sites": [["Na", "2b", 0, 0, 0], ["Cr", "2c", "1/3", "2/3", 0.25], ["V", "2d", "2/3", "1/3", 0.25], ["Cl", "12i", 0.0137, 0.3664, 0.1385]], "relaxed_in": "r²SCAN+U (U = 1 eV on Cr and 1 eV on V)", "starting_structure": "a calculated one from the Alexandria database"}, "ground_state": {"method": "r²SCAN+U", "program": "dft", "energy_above_hull_meV_per_atom": 0, "magnetic_order": "ferromagnetic", "kind_of_order_is_decided_in_this_method": false}, "notes_on_the_results": {"notes": ["They are fitted to E = −Σ J e·e over pairs of unit vectors, so a positive J favours parallel spins. There are 7 couplings, out to 7.2 Å, which take in those of longer bonds. Of the couplings, 3 are too small to tell from none, and taken as none. The fit misses the energies by 0.15 meV per spin, where those energies span 25 meV per spin.", "All of one atom's couplings add up to: Cr +24.9, V +25.5 meV.", "In the model this order is stable against every small turn, so no spiral, canting or other order lies lower.", "The magnons are from linear spin-wave theory without anisotropy. Their stiffness is the geometric mean of three principal values that run from 2.9 to 56 meV Å².", "The remaining notes are on the crystal's structure and ground state.", "The magnetic order is undecided, since the lowest states are too close to rank with confidence."]}, "run_times": {"this_property": ["r²SCAN+U single point, 5 runs (18 atoms, 32 k-points, spin-polarised): 19 to 34 s each on 4 vCPUs (Intel Xeon), summing to 2.2 min.", "r²SCAN+U single point, 7 runs (36 atoms, 12 k-points, spin-polarised): 7 to 17 s each on 16 vCPUs, summing to 82 s.", "UppASD, classical Heisenberg Monte Carlo temperature scan with the model's ground state and spin waves (4 spins and 24 couplings per cell, supercells of some thousands of spins): 30 s on 16 vCPUs (AMD EPYC).", "Together these used 39 vCPU-minutes."]}}